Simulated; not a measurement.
{"formula": "Cu2AgZn2Al2", "space_group": "C2/m", "property": "optical response and colour of a metal", "method": {"name": "r²SCAN", "program": "dft", "known_error": "In our tests on 21 metals, its reflectance near 633 nm missed the measured one by 4 percentage points in the median, but by 19 to 28 in copper, TiN and AuAl₂, and in an earlier test by 38 in VN."}, "notes": ["The spectrum is that of independent particles, without local fields or spin–orbit coupling. The free electrons' damping isn't calculated, but taken as 0.1 eV. The transitions between bands are smeared by 0.1 eV, and their lifetimes, which would smooth peaks and dips, are left out.", "A reflectance is a flat surface's at normal incidence, and the colour is that of its mirror reflection in daylight. They and ε are means over polarisations. The film is free-standing and has that mean ε, and the sunlight is AM1.5G. The sphere is far smaller than the wavelength, and a value for a range is a mean over photon energy.", "r²SCAN puts the filled d bands of Cu too high, so any transitions from them begin too low, in a true metal by some tenths of an eV.", "The lowest plasmon is taken as the first energy at which ε₁ rises through zero with an ε₂ under 2, or under 5 if that zero is sharp. The strongest peak of energy loss can lie far higher. Over 8 eV ε₁ often grazes zero, so the plasmon can be many eV wide, and another zero could have counted. Its energy hasn't been tested against measurement."], "values": {"unscreened_plasma_energy_of_free_electrons_eV": 7.55, "least_unscreened_plasma_energy_over_polarisations_eV": 6.49, "polarisation_of_plasmon_and_onset": "in the direction in which the crystal conducts best", "lowest_plasmon_eV": 14.47, "interband_onset_eV": null, "reflectance_percent": {"450 nm": 70, "550 nm": 74, "633 nm": 76, "650 nm": 77}, "permittivity_at_633_nm": {"ε1": -21, "ε2": 20}, "interband_ε2": {"0.5 eV": 54, "0.75 eV": 48, "1 eV": 45, "1.25 eV": 38, "1.5 eV": 31, "2 eV": 19, "3 eV": 9.4, "5 eV": 5.2}, "plasmonic_quality_−ε1/ε2_at_633_nm": 1.0, "colour_CIELAB": {"L*": 89, "a*": -1, "b*": 4, "C*": 4}, "sunlight_absorbed_by_an_opaque_piece_percent": 23, "daylight_through_a_10_nm_film_percent": 20, "width_of_hyperbolic_range_eV": 0.0, "absorption_of_a_small_sphere_in_water_um2_per_um3": {"400 to 700 nm": 13, "700 to 1350 nm": 2.6}, "mean_interband_ε2_from_800_to_2500_nm": 42}, "structure": {"cell": {"a": 8.587, "b": 3.757, "c": 6.095, "beta": 95.97}, "sites": [["Cu", "4i", 0.1459, 0, 0.4346], ["Ag", "2a", 0, 0, 0], ["Zn", "4i", 0.4264, 0, 0.306], ["Al", "4i", 0.2855, 0, 0.8352]], "relaxed_in": "r²SCAN", "starting_structure": "a calculated one from the Alexandria database"}, "ground_state": {"method": "r²SCAN", "program": "dft", "energy_above_hull_meV_per_atom": 112, "magnetic_order": "none"}, "notes_on_the_results": {"notes": ["The free electrons' plasma energy is 7.55 eV (8.0 nearly perpendicular to the ab plane, 8.0 along b and 6.5 at 8° from a). The plasmon is given for light polarised in the direction in which the crystal conducts best. With the transitions between bands, the lowest plasmon lies at 14.47 eV, where that polarisation's ε₁ rises through zero and ε₂, with the free electrons' part, is 0.99.", "For light polarised in the direction in which the crystal conducts best, the ε₂ of the transitions between bands is already over 1 at 0.3 eV, the lowest energy that is looked at, so no onset is given. A clear window, in which it stays under 1 just above the plasmon, is looked for only where the plasmon lies under 5 eV.", "At 633 nm, by axis, ε is −27 + 15i at 20° from c, −23 + 21i along b and −12 + 24i at 14° from a. Depending on the polarisation, the reflectance runs from 67 to 84%, a contrast of 17 points.", "The absorption of a small sphere of it in water has no strong, clear peak between 0.5 and 5 eV, but rises to 91 μm² per μm³ by 5 eV. The sphere's plasmon needs ε₁ near −3.5 and a small ε₂."]}, "run_times": {"this_property": ["r²SCAN single point with independent-particle optics (7 atoms, 588 k-points, 76 bands, k·p interpolation between the k-points): 2.6 min on 4 vCPUs (Intel Xeon)."]}}